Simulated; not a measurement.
{"formula": "La2(SO4)3", "space_group": "R-3c", "property": "band gap", "method": {"name": "HSE06, without phonons or spin–orbit coupling, but for the values that name the coupling", "program": "dft"}, "notes": ["Coordinates of k are in the reciprocal axes of the conventional cell."], "caution": "The crystal's structure or ground state is in some doubt; see the notes after the results.", "structure": {"cell": {"a": 9.681, "c": 24.652}, "sites": [["La", "12c", 0, 0, 0.1412], ["S", "18e", 0.2809, 0, 0.25], ["O", "36f", 0.0351, 0.2266, 0.9091], ["O", "36f", 0.0233, 0.2053, 0.2016]], "relaxed_in": "r²SCAN", "starting_structure": "a calculated one from the Materials Project"}, "values": {"band_gap_eV": 7.45, "gap_type": "indirect, but nearly direct", "valence_top_at": "zone-boundary point k = (0, 0.5, 1)", "conduction_bottom_at": "Γ", "least_direct_gap_eV": 7.46, "least_direct_gap_at": "Γ", "band_gap_with_spin_orbit_eV": 7.39}, "ground_state": {"method": "r²SCAN", "program": "dft", "energy_above_hull_meV_per_atom": 42, "band_gap_eV": 5.49, "magnetic_order": "none"}, "notes_on_the_results": {"notes": ["The gap with spin–orbit coupling is HSE06's, less the 0.06 eV that the coupling takes from the gap in r²SCAN on this structure.", "The remaining notes are on the crystal's structure and ground state.", "The crystal lies 42 meV per atom above another structure of this formula, one built by analogy with a form of Pr₂S₃O₁₂, in space group C2/c."], "on_the_method": {"known_error": "In our tests on 19 crystals other than halides to which it gave over 6 eV, HSE06 missed the measured gap, mostly an edge of absorption, by 0.65 eV on average, and was usually too narrow."}}, "run_times": {"this_property": ["HSE06 single point (34 atoms, 2×2×2 k-mesh): 13 s on 16 vCPUs (AMD EPYC).", "r²SCAN+SOC single point with band energies (34 atoms, 16 k-points, with a search for the band edges over many further k-points): 22 s on 16 vCPUs (AMD EPYC).", "Together these used 9.3 vCPU-minutes.", "Of these, the runs added for a study of the band edges with spin–orbit coupling (methods run: r²SCAN+SOC) used 5.9 vCPU-minutes.", "A calculation may also rest on runs that weren't added for it."]}}